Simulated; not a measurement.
{"what": "The least recoil energy that knocks SiF off a surface, as in sputtering and in the ion step of plasma atomic layer etching", "surface": "α-cristobalite SiO₂(101) with 4.9 F per nm²", "kick": "It's given to the group SiF, led by its Si, 25° from the outward normal, towards one azimuth that was drawn at random from those with no atom straight ahead. All its atoms get the same velocity, whereas a real collision usually hits one. Of a recoil of the Si alone, only 60% would be the motion of the group as a whole, so its threshold could be quite different.", "series": "Other records change the material, its ending, the modifier, its coverage, the kicked atoms or the angle.", "method": "Born–Oppenheimer molecular dynamics in plane-wave PAW DFT, with r²SCAN in VASP, a cutoff of 400 eV and no dipole correction. It has Γ alone, Gaussian smearing of 0.08 eV, whose free energy it follows, and the PAW files F, H, O and Si.", "search": "The kicked atoms are given one common velocity, and the rest start still, at 0 K. Velocity Verlet moves them on VASP's forces, with no thermostat and a time step that keeps each move under about 0.1 Å. As bonds stretch, the electrons are solved again from spin-polarised starts, and a lower state is taken. A trial near the threshold then goes back to about where that state became the lower. The energy that it still gains is added to the outward motion of the kicked atoms and their ligands. A trial ends once the leading atom has turned back, or has come clear, with whatever it carries, by 2.5 Å more than the covalent radii's sum and at least 4 Å, or by 0.8 Å less once it's over the whole slab and pulled by under 0.2 eV/Å. One that does neither in 1.6 ps or 700 steps, or that nears the slab's next image, counts as not leaving. One that is clear counts as leaving if it has energy to spare. That is its kinetic energy along the normal, less the binding that remains and the numerical drift of the total energy, of which a hot molecule, or one with atoms that weren't kicked, is charged only its rise's share. The binding comes from the slab and the fragment calculated apart, each neutral and as it stands. Kicks are tried until one that takes it off and one that doesn't lie within 6%. That assumes that a stronger kick never does less, which can fail where the atom runs into others or can take them with it. Where that seemed likely, a weaker kick was tried too.", "limits": "This is one site and one direction, and counts only the first flight. What leaves is taken to be neutral, and the electrons stay in their lowest state that was found. Their total spin is free to change, which a real flight may be too quick for, and would then cost more. There are no vibrations, which would spread the threshold, and no spin–orbit coupling, which would lower it for a heavy open-shell atom. It isn't the ion energy at which sputtering begins, since an ion passes on only part of its energy, and that has to be turned outwards.", "check_against_measurements": "Three thresholds in r²SCAN were checked against electron-beam damage. A threshold's largest part is the energy to free an atom, which was checked by 24 elements' cohesive energies, without zero-point or spin–orbit terms. In r²SCAN those are a mean of 0.36 eV (6%) off, and the differences between elements 0.51 eV (25%), of which 94% have the right sign. The three thresholds meet the marks that were set beforehand, and those differences miss theirs, of 20%. Neither check has a surface of this sort, so it's unchecked.", "slab": "F₈H₈O₅₆Si₃₂, over 163 Å². The slab was cut from the bulk crystal, with two sheets of tetrahedra. Its lowest layers are held at the bulk's places, and their cut bonds are capped with H. Its top was annealed with the learned potential PET-MAD-S 1.6, and r²SCAN+rVV10 then chose among several forms. Its lattice is r²SCAN+rVV10's, from our DFT code. Its free atoms were relaxed in r²SCAN in VASP, to a largest force of 0.04 eV/Å.", "threshold_in_r²SCAN": {"eV": 22.5, "between_eV": [21.91, 23.11], "found": "where the spare energy vanishes, by interpolation", "the_Si_leaves_just_above_it_as": "SiF", "ratio_to_the_frozen_removal_energy": 1.4}, "the_kicked_atoms": {"about": "In r²SCAN, before the kick. Bonds are judged by distance, up to 1.25 times the covalent radii's sum, but none is counted between a compound's cations, and only one for an H on a non-metal. Bader's charges scatter by about 0.1 e between like atoms.", "kicked_mass_Da": 47.1, "depth_of_the_Si_under_the_highest_atom_Å": 1.45, "bonds_to_the_rest_Å": {"Si–O": [1.61, 1.61, 1.61]}, "bonds_within_the_group_Å": {"Si–F": [1.57]}, "Bader_charges_e": {"the_kicked_Si": 3.24, "the_whole_group": 2.41, "mean_of_the_atoms_that_hold_it": {"O": -1.62}}, "the_slab's_gap_on_these_k_points_eV": 7.09}, "frozen_removal_energy": {"about": "The energy to take the kicked atoms far away with every atom frozen, theirs and the slab's, as single points on the r²SCAN structure. The slab and the free atoms are each neutral, and each the lowest that a few starting spins led to. The other methods start from r²SCAN's electronic states, and only rVV10 has long-range dispersion. Nothing relaxes, so it's more than a desorption energy.", "eV": {"r²SCAN": 16.16, "r²SCAN+rVV10": 16.32, "PBEsol": 16.26, "RPBE": 14.74, "HSE06": 16.02}, "the_methods": "agree that it costs energy", "spread_eV": 1.58, "spread_%_of_r²SCAN's": 9.8, "moments_in_r²SCAN_μB": {"free SiF": 1, "the slab that is left": 3.0}}, "trials_in_r²SCAN": [{"kick_eV": 21.91, "outcome": "SiF comes clear, but would fall back", "after_fs": 202, "steps_calculated": 116, "highest_rise_of_the_group's_centre_Å": 4.72, "kinetic_energy_along_the_normal_eV": 0.2, "binding_that_remains_eV": 0.87, "spare_eV": -0.77, "gained_by_changes_of_spin_state_eV": 0.06, "drift_of_the_total_energy_%_of_the_kick": 1.0}, {"kick_eV": 23.11, "outcome": "SiF leaves", "after_fs": 109, "steps_calculated": 85, "highest_rise_of_the_group's_centre_Å": 4.54, "kinetic_energy_along_the_normal_eV": 1.91, "binding_that_remains_eV": 1.14, "spare_eV": 0.68, "gained_by_changes_of_spin_state_eV": 0.14, "drift_of_the_total_energy_%_of_the_kick": 0.7}, {"kick_eV": 25.29, "outcome": "SiF leaves", "after_fs": 87, "steps_calculated": 80, "highest_rise_of_the_group's_centre_Å": 4.67, "kinetic_energy_along_the_normal_eV": 4.49, "binding_that_remains_eV": 1.18, "spare_eV": 3.21, "gained_by_changes_of_spin_state_eV": 0.03, "drift_of_the_total_energy_%_of_the_kick": 0.6}], "tests_of_the_method": {"The frozen removal energy in r²SCAN on a shifted 2×2 mesh": {"eV": 16.16, "difference_eV": 0.0, "difference_%": 0.0}}, "structure": {"about": "In Å, with atoms counted from 0.", "cell": [[12.857, 0.0, 0.0], [-2.052, 12.692, 0.0], [0.0, 0.0, 22.2]], "symbols": ["O", "O", "O", "O", "Si", "Si", "Si", "Si", "O", "O", "O", "O", "Si", "Si", "Si", "Si", "O", "O", "O", "O", "O", "O", "O", "O", "Si", "Si", "Si", "Si", "O", "O", "O", "O", "Si", "Si", "Si", "Si", "O", "O", "O", "O", "O", "O", "O", "O", "O", "O", "O", "O", "O", "O", "O", "O", "Si", "Si", "Si", "Si", "O", "O", "O", "O", "Si", "Si", "Si", "Si", "O", "O", "O", "O", "O", "O", "O", "O", "Si", "Si", "Si", "Si", "O", "O", "O", "O", "Si", "Si", "Si", "Si", "O", "O", "O", "O", "H", "H", "H", "H", "H", "H", "H", "H", "F", "F", "F", "F", "F", "F", "F", "F"], "positions": [[7.535, 10.621, 3.332], [5.86, 1.102, 3.332], [11.262, 7.448, 3.332], [2.133, 4.275, 3.332], [8.264, 12.061, 3.355], [6.589, 2.542, 3.355], [-0.866, 8.888, 3.355], [2.862, 5.715, 3.355], [9.266, 0.518, 3.774], [5.539, 3.691, 3.774], [10.942, 10.037, 3.774], [1.812, 6.864, 3.774], [3.929, 9.813, 3.843], [2.254, 0.294, 3.843], [7.656, 6.64, 3.843], [11.383, 3.467, 3.843], [5.402, 9.162, 3.898], [1.675, 12.335, 3.898], [9.129, 5.989, 3.898], [0.0, 2.816, 3.898], [4.058, 11.358, 4.29], [2.383, 1.84, 4.29], [7.785, 8.186, 4.29], [11.512, 5.013, 4.29], [6.907, 9.536, 4.345], [5.232, 0.017, 4.345], [10.634, 6.363, 4.345], [1.505, 3.19, 4.345], [9.48, 12.096, 4.414], [7.806, 2.577, 4.414], [0.351, 8.923, 4.414], [4.078, 5.75, 4.414], [9.104, 1.719, 4.848], [5.376, 4.892, 4.848], [10.778, 11.238, 4.848], [1.649, 8.065, 4.848], [2.952, 9.021, 4.866], [-0.775, 12.194, 4.866], [6.68, 5.848, 4.866], [10.407, 2.675, 4.866], [6.927, 10.151, 5.842], [5.252, 0.632, 5.842], [10.654, 6.978, 5.842], [1.525, 3.805, 5.842], [8.911, 1.137, 6.343], [5.183, 4.31, 6.343], [10.585, 10.656, 6.343], [1.456, 7.483, 6.343], [5.642, 8.456, 7.355], [1.915, 11.628, 7.355], [9.368, 5.283, 7.354], [0.239, 2.109, 7.354], [6.388, 9.889, 7.339], [4.713, 0.369, 7.339], [10.115, 6.715, 7.339], [0.985, 3.542, 7.339], [5.351, 11.046, 7.769], [3.676, 1.527, 7.768], [9.078, 7.873, 7.769], [-0.052, 4.7, 7.768], [9.51, 1.283, 7.84], [5.782, 4.456, 7.84], [-1.671, 10.801, 7.839], [2.055, 7.628, 7.839], [10.981, 0.626, 7.92], [7.252, 3.798, 7.92], [-0.201, 10.144, 7.919], [3.526, 6.971, 7.919], [2.195, 9.178, 8.269], [-1.532, 12.352, 8.267], [5.922, 6.006, 8.268], [9.649, 2.833, 8.267], [5.033, 7.341, 8.342], [1.306, 10.514, 8.342], [8.76, 4.168, 8.341], [12.488, 0.995, 8.341], [7.604, 9.926, 8.399], [5.929, 0.407, 8.399], [11.33, 6.752, 8.399], [2.201, 3.579, 8.399], [5.178, 12.255, 8.824], [3.503, 2.736, 8.824], [8.905, 9.082, 8.824], [-0.224, 5.908, 8.823], [8.53, 0.507, 8.854], [4.802, 3.68, 8.854], [10.206, 10.026, 8.853], [1.076, 6.852, 8.853], [8.755, 12.333, 2.0], [7.08, 2.814, 2.0], [-0.375, 9.16, 2.0], [3.353, 5.987, 2.0], [3.405, 9.703, 2.474], [1.73, 0.184, 2.474], [7.132, 6.53, 2.474], [10.859, 3.357, 2.474], [5.067, 7.907, 9.816], [1.34, 11.08, 9.816], [8.796, 4.734, 9.816], [12.526, 1.561, 9.815], [4.957, 11.688, 10.276], [3.282, 2.167, 10.275], [8.684, 8.515, 10.275], [-0.445, 5.34, 10.275]], "held_atoms": [0, 1, 2, 3, 4, 5, 6, 7, 8, 9, 10, 11, 12, 13, 14, 15, 16, 17, 18, 19, 20, 21, 22, 23, 24, 25, 26, 27, 28, 29, 30, 31, 88, 89, 90, 91, 92, 93, 94, 95], "kicked_atoms": [80, 100], "direction_of_the_kick": [-0.078, -0.415, 0.906], "moves_of_over_0.2_Å_by_the_end_of_the_trial_at_23.11_eV": {"O 48": [-0.05, 0.07, 0.2], "O 50": [0.19, -0.31, 0.12], "O 51": [-0.2, 0.0, -0.01], "Si 53": [0.11, -0.21, 0.02], "Si 54": [0.02, -0.24, 0.05], "O 56": [0.11, -0.12, 0.32], "O 57": [0.34, -0.08, 0.09], "O 58": [0.0, -0.3, 0.14], "O 59": [0.18, -0.08, 0.12], "Si 60": [-0.17, -0.25, 0.07], "O 71": [-0.23, -0.26, 0.22], "Si 74": [-0.04, -0.16, 0.12], "O 76": [0.26, -0.07, -0.33], "O 77": [0.02, -0.53, 0.11], "O 79": [0.05, -0.42, -0.12], "Si 80": [-0.39, -2.58, 4.45], "O 84": [-0.05, -0.52, -0.11], "O 86": [0.14, -0.2, -0.01], "F 96": [-0.15, -0.14, 0.19], "F 100": [0.02, -2.56, 4.67]}}, "run_times": ["r²SCAN relaxation in VASP (104 atoms): 497 s on 32 vCPUs (AMD EPYC).", "single point in VASP (r²SCAN), 8 runs (102 to 104 atoms): 70 to 765 s each on 32 vCPUs (AMD EPYC, Intel Xeon).", "single points of a free atom or molecule in VASP, in several spin states (r²SCAN), 5 runs (2 atoms): 33 to 64 s each on 16 vCPUs (AMD EPYC).", "a leg of a r²SCAN trajectory in VASP, 15 runs (104 atoms): 1,014 to 4,815 s each on 32 vCPUs (AMD EPYC, Intel Xeon).", "single points in VASP (r²SCAN, r²SCAN+rVV10, PBEsol, RPBE), 2 runs (102 to 104 atoms): 120 to 422 s each on 32 vCPUs (AMD EPYC).", "single points of a free atom or molecule in VASP, in several spin states (r²SCAN, r²SCAN+rVV10, PBEsol, RPBE) (2 atoms): 87 s on 16 vCPUs (AMD EPYC).", "r²SCAN single point in VASP, with Bader's charges by critic2 (104 atoms): 110 s on 32 vCPUs (AMD EPYC).", "single points in VASP (r²SCAN, HSE06), 2 runs (102 to 104 atoms): 410 to 813 s each on 32 vCPUs (AMD EPYC).", "single points of a free atom or molecule in VASP, in several spin states (r²SCAN, HSE06) (2 atoms): 59 s on 16 vCPUs (AMD EPYC)."]}